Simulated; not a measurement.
{"formula": "Zr3V4Fe2", "space_group": "P-1", "property": "plasma frequency and Fermi velocity", "method": {"name": "r²SCAN", "program": "The DFT code and BoltzTraP2 26.3.1", "known_error": "In our tests on 28 metals, its plasma frequencies missed the measured ones by 13% in the median and were mostly too high, most of all in the magnets Fe and FeSn, at 1.7 and 2.6 times the measured."}, "notes": ["BoltzTraP2 interpolated the bands from 8659 irreducible k-points. The sums over the Fermi surface are at 300 K, without spin–orbit coupling. The plasma frequency is Drude's, unscreened. All electrons are taken to have one mean free path λ, which isn't calculated. Correlations that make electrons heavier are left out.", "These are the figures of the magnetic order that is given, and can change much with that order.", "The remaining notes are on the crystal's structure and ground state.", "r²SCAN puts the magnetic metals Cr, Fe and Co too low in energy beside many of their compounds, so one that has been made can seem unstable, most of all where that element is among its competing phases.", "r²SCAN can give a metal moments that are too large, or that the real one lacks, and can choose the wrong order."], "values": {"plasma_frequency_eV": 2.66, "rms_fermi_velocity_1e5_m_per_s": 2.36, "resistivity_times_mean_free_path_1e-16_ohm_m2": 19.2, "lowest_plasma_frequency_eV": 2.38, "highest_plasma_frequency_eV": 2.85, "resistivity_times_mean_free_path_along_best_axis_1e-16_ohm_m2": 16.8, "resistivity_times_mean_free_path_along_worst_axis_1e-16_ohm_m2": 24.0, "spin_polarisation_of_current_percent": 43}, "structure": {"cell": {"a": 5.081, "b": 5.1, "c": 12.701, "alpha": 89.01, "beta": 88.48, "gamma": 61.15}, "sites": [["Zr", "2i", 0.0029, 0.4949, 0.1232], ["Zr", "2i", 0.3324, 0.8336, 0.5424], ["Zr", "2i", 0.3336, 0.8388, 0.7929], ["V", "1a", 0, 0, 0], ["V", "1g", 0, 0.5, 0.5], ["V", "2i", 0.1685, 0.1633, 0.3324], ["V", "2i", 0.3316, 0.3372, 0.6675], ["V", "2i", 0.3357, 0.8265, 0.1657], ["Fe", "1d", 0.5, 0, 0], ["Fe", "1e", 0.5, 0.5, 0], ["Fe", "2i", 0.1674, 0.6637, 0.3323]], "relaxed_in": "r²SCAN", "starting_structure": "a calculated one from the Materials Project"}, "ground_state": {"method": "r²SCAN", "program": "dft", "energy_above_hull_meV_per_atom": 1, "magnetic_order": "ferrimagnetic"}, "notes_on_the_results": {"notes": ["The plasma frequency is 2.85 eV at 15° from a, 2.72 at 16° from the normal to the ac plane and 2.38 at 6° from c, with a root mean square of 2.66.", "The resistivity times λ is 16.8 × 10⁻¹⁶ Ω m² at 6° from [110], 18.2 at 9° from [1−10] and 24.0 at 10° from c, with a harmonic mean of 19.2.", "The mean plasma frequency is 2.25 eV for the majority spin and 1.42 eV for the minority spin, which add in squares. In these sums the two spins have 0.26 and 0.52 states per eV and atom, with root-mean-square velocities of 3.43 and 1.55 × 10⁵ m/s. With one relaxation time, the current's spin polarisation is 43%, in favour of the majority spin."]}, "run_times": {"this_property": ["r²SCAN single point with band energies, 39 runs (18 atoms, 320 k-points, spin-polarised): from 2.1 min (bands at 136 k-points) to 3.8 min (bands at 320 k-points) on 16 vCPUs (AMD EPYC), summing to 1.7 h.", "BoltzTraP2, band interpolation and Boltzmann transport, 4 runs (18 atoms, 28 bands): from 5 s (136 irreducible k-points) to 40 s (2,926 irreducible k-points) on 4 vCPUs (Intel Xeon), summing to 60 s.", "BoltzTraP2, band interpolation and Boltzmann transport (18 atoms, 28 bands, 8,659 irreducible k-points): 3.1 min on 32 vCPUs (Intel Xeon).", "Together these used 28 vCPU-hours."]}}